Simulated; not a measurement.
{"formula": "Pb2ZrTiO6", "space_group": "R3m", "property": "a dopant's or impurity's charge states, levels and formation energy", "of": {"defect": "Sb on Zr's site"}, "series": ["Guests on Zr's site in Pb2ZrTiO6 (R3m)", "Sb on Zr's site in different crystals"], "results": {"r²SCAN": {"method": {"name": "r²SCAN supercell at one k-point, searched from several starting structures in PBEsol, corrected for its size, and set against HSE06's band edges, with the energies of the states that are stable or nearly so from a larger supercell of 130 atoms", "program": "VASP 6.6.1 for the supercells and the alignment of the band edges, and our DFT code for the host's permittivities, gap in HSE06 and competing phases, with our own scripts for the search, the relaxations and the size correction", "known_error": "As it's run here, 16 levels of single donors were 0.12 eV from measured ones on average, or 39% of their mean depth. It gave no value for 4 more, which may be the harder ones. The tests of the method as it's run here weren't blind: the calculation, and our rules for which values count, were refined after results on those cases had been seen, though nothing was fitted to them. With earlier builds and no larger supercell, a blind test missed our pass mark on 20 donors, whose depths were 0.15 eV from measured ones on average (75% of the mean depth). Formation energies were checked only for 8 interstitial 3d metals in Si, and were 0.43 eV (16%) from measured ones on average, and mostly too low.", "formation_energies": "They are VASP's, all raised by 0.09 eV, which is our DFT code's difference from it on single points at a charge of +1, each with its own elements. That is because VASP's PAW files here are lighter."}, "values": {"host_band_gap_in_HSE06_eV": 3.88, "stable_charges": [1, -1], "transition_levels": [{"charges": "+1/-1", "above_valence_band_eV": 2.89, "below_conduction_band_eV": 0.99}], "formation_energy_with_fermi_level_at_valence_band_top_eV": {"+1": -1.9, "0": 1.43, "-1": 3.87}, "formation_energy_with_fermi_level_in_mid_gap_eV": 0.04, "growth_for_these_energies": {"favours_the_defect": "most", "chemical_potentials_from_elements_at_0_K_eV": {"Sb": -0.06, "Zr": -6.37}, "in_equilibrium_with": ["the phases into which the crystal would decompose, in its place", "solid Pb₃Sb₂ from Alexandria", "solid PbO from the Materials Project", "solid Pb₄Zr₂Sb₂O₁₃ from the Materials Project", "solid ZrO₂ from the Materials Project"]}}, "bader_charges": {"method": "Bader's partition of r²SCAN's density in our DFT code, on VASP's structures and spins, in units of e. They are usually much smaller than formal charges.", "by_the_cell's_charge": {"+1": {"guest": 3.07, "atom_that_it_replaces": 2.64, "nearest_neighbours": [{"element": "O", "count": 6, "mean_charge": -1.31, "in_the_perfect_crystal": -1.3}]}, "−1": {"guest": 2.07, "atom_that_it_replaces": 2.64, "nearest_neighbours": [{"element": "O", "count": 6, "mean_charge": -1.26, "in_the_perfect_crystal": -1.3}]}}}, "second_code": {"method": "Our DFT code repeated the stable states in r²SCAN as single points on VASP's structures and spins, with its own PAW files and its own energies of the elements. It then searched each for a lower electronic state, with the spin free and the atoms held. The structures, the band edges, any change in a larger supercell and any hydrogen-like estimate are taken from the first calculation, so those aren't checked.", "levels_above_valence_band": {"(+1/−1)": {"VASP_eV": 2.89, "dft_eV": 2.87, "difference_as_percent_of_the_gap": -0.4}}, "formation_energy_from_the_elements_in_mid_gap": {"VASP_eV": 6.26, "dft_eV": 6.35, "difference_as_percent": 1.4}, "search_by_charge": {"+1": "It found no state more than 0.05 eV lower.", "−1": "It found no state more than 0.05 eV lower."}}}, "HSE06": {"method": {"name": "HSE06 supercell at one k-point, with the atoms relaxed from where r²SCAN left them after a search in PBEsol, and corrected for its size, with r²SCAN's changes of energy in a larger supercell of 130 atoms", "program": "Our DFT code, after the semilocal runs in VASP 6.6.1, with our own scripts for the search, the relaxations and the size correction", "known_error": "As it's run here, 19 levels of single donors were 0.10 eV from measured ones on average, or 32% of their mean depth. It gave no value for 1 more, which may be the harder ones. The tests of the method as it's run here weren't blind: the calculation, and our rules for which values count, were refined after results on those cases had been seen, though nothing was fitted to them. With an earlier build of VASP, no larger supercell and the atoms held, a blind test missed our pass mark on 20 donors, whose depths were 0.13 eV from measured ones on average (59% of the mean depth)."}, "values": {"host_band_gap_eV": 3.92, "stable_charges": [1, -1], "transition_levels": [{"charges": "+1/-1", "above_valence_band_eV": 2.77, "below_conduction_band_eV": 1.15}]}}, "DD-RSH-CAM": {"method": {"name": "DD-RSH-CAM supercell at one k-point, with the atoms relaxed from where r²SCAN left them after a search in PBEsol, and corrected for its size, with r²SCAN's changes of energy in a larger supercell of 130 atoms", "program": "Our DFT code, after the semilocal runs in VASP 6.6.1, with our own scripts for the search, the relaxations and the size correction", "known_error": "As it's run here, 20 levels of single donors were 0.15 eV from measured ones on average, or 50% of their mean depth, and mostly too deep. The tests of the method as it's run here weren't blind: the calculation, and our rules for which values count, were refined after results on those cases had been seen, though nothing was fitted to them. With an earlier build of VASP, no larger supercell and the atoms held, a blind test missed our pass mark on 17 donors, whose depths were 0.19 eV from measured ones on average (79% of the mean depth)."}, "values": {"host_band_gap_eV": 4.42, "stable_charges": [1, -1], "transition_levels": [{"charges": "+1/-1", "above_valence_band_eV": 3.0, "below_conduction_band_eV": 1.42}]}}}, "formation_energy_from_the_elements_in_mid_gap": {"about": "The guest comes from its element at 0 K, and any atom that it replaces returns to its own, so no compound limits their chemical potentials. The Fermi level is in the middle of HSE06's gap, and each method has its own lowest charge there. The elements have r²SCAN's structures and magnetic orders in each method, but for weak moments and moves worth under 0.05 eV, and any change that r²SCAN found in a larger supercell is added in each. Unless it's noted otherwise, the r²SCAN and rev-vdW-DF2 values are VASP's, shifted by our DFT code's difference from it on single points in r²SCAN. The HSE06 value comes from the same code and supercells as its levels, with no dispersion forces. The rev-vdW-DF2 value comes from single points in VASP on r²SCAN's structures and spins, at each charge within 0.5 eV of the lowest in r²SCAN. HSE06's and rev-vdW-DF2's formation energies haven't been checked against measurements. HSE06's value rests on elemental Zr, and a hybrid is poorly suited to a metal with partly filled d bands.", "r²SCAN": {"program": "VASP, shifted towards our DFT code", "charge": 1, "energy_eV": 6.35}, "HSE06": {"program": "our DFT code", "charge": 1, "energy_eV": 6.48, "by_charge_with_fermi_level_at_valence_band_top_eV": {"+1": 4.52, "−1": 10.06}}, "rev-vdW-DF2": {"program": "VASP, shifted towards our DFT code", "charge": 1, "energy_eV": 6.35}, "agreement": {"on_the_sign": "they agree", "spread_eV": 0.13, "spread_as_percent_of_the_mean_size": 2}}, "explaining_quantities": {"about": "These are for the first supercell, and the charges that came out stable, except those whose energy is only an estimate. Each functional relaxes from the last one's structure, and stops once it's predicted to gain under 8 meV more (16 in r²SCAN, after its first step), so distances may be a few hundredths of an Å off its own minimum, or still the last one's. One k-point can split bonds that should be equal, by as much as 6% for a soft centre in a narrow gap, and so a splitting of that size doesn't show a real distortion. A guest's move off its site may be false too. Orbitals are Kohn–Sham ones at the supercell's one k-point, which misses the band edges, and count from that functional's own valence-band top with no correction for the cell's charge, so they aren't transition levels. The nearest atoms needn't all be bonded.", "host_band_edges_on_r²SCAN's_structure_with_the_mean_potentials_aligned": {"r²SCAN": {"valence_band_top_eV": 0.0, "conduction_band_bottom_eV": 2.99}, "HSE06": {"valence_band_top_eV": -0.43, "conduction_band_bottom_eV": 3.45}}, "host_static_permittivity_in_r²SCAN_principal_values": [30.0, 177.4, 177.4], "r²SCAN": {"moments_and_shares": "within VASP's atomic spheres", "nearest_atoms_of_the_replaced_atom_Å": {"O": [2.02, 2.02, 2.02, 2.19, 2.19, 2.2]}, "by_charge": {"+1": {"nearest_atoms_Å": {"O": [1.95, 1.95, 1.96, 2.02, 2.04, 2.04]}, "guest_off_its_site_Å": 0.14, "largest_move_of_a_host_atom_Å": 0.15, "the_cell's_moment_μB": 0, "highest_filled_orbital": {"eV": -0.22, "percent_on_the_guest": 0}, "lowest_empty_orbital": {"eV": 3.06, "percent_on_the_guest": 1}}, "-1": {"nearest_atoms_Å": {"O": [2.02, 2.11, 2.16, 2.29, 2.34, 2.42]}, "guest_off_its_site_Å": 0.12, "largest_move_of_a_host_atom_Å": 0.38, "the_cell's_moment_μB": 0, "highest_filled_orbital": {"eV": 1.27, "percent_on_the_guest": 26}, "lowest_empty_orbital": {"eV": 3.15, "percent_on_the_guest": 1}}}}, "HSE06": {"moments_and_shares": "Hirshfeld's and Voronoi's, in our DFT code", "nearest_atoms_of_the_replaced_atom_Å": {"O": [2.0, 2.01, 2.01, 2.21, 2.21, 2.22]}, "by_charge": {"+1": {"nearest_atoms_Å": {"O": [1.95, 1.95, 1.96, 2.04, 2.05, 2.05]}, "guest_off_its_site_Å": 0.17, "largest_move_of_a_host_atom_Å": 0.16, "the_cell's_moment_μB": 0, "highest_filled_orbital": {"eV": -0.21, "percent_on_the_guest": 0}, "lowest_empty_orbital": {"eV": 4.04, "percent_on_the_guest": 3}}, "-1": {"nearest_atoms_Å": {"O": [1.99, 1.99, 2.01, 2.56, 2.58, 2.59]}, "guest_off_its_site_Å": 0.28, "largest_move_of_a_host_atom_Å": 0.46, "the_cell's_moment_μB": 0, "highest_filled_orbital": {"eV": 0.91, "percent_on_the_guest": 30}, "lowest_empty_orbital": {"eV": 4.12, "percent_on_the_guest": 2}}}}, "DD-RSH-CAM": {"moments_and_shares": "Hirshfeld's and Voronoi's, in our DFT code", "nearest_atoms_of_the_replaced_atom_Å": {"O": [2.0, 2.0, 2.01, 2.22, 2.22, 2.23]}, "by_charge": {"+1": {"nearest_atoms_Å": {"O": [1.94, 1.95, 1.95, 2.03, 2.04, 2.04]}, "guest_off_its_site_Å": 0.19, "largest_move_of_a_host_atom_Å": 0.18, "the_cell's_moment_μB": 0, "highest_filled_orbital": {"eV": -0.18, "percent_on_the_guest": 0}, "lowest_empty_orbital": {"eV": 4.71, "percent_on_the_guest": 4}}, "-1": {"nearest_atoms_Å": {"O": [1.97, 1.98, 1.99, 2.61, 2.63, 2.65]}, "guest_off_its_site_Å": 0.32, "largest_move_of_a_host_atom_Å": 0.45, "the_cell's_moment_μB": 0, "highest_filled_orbital": {"eV": 0.85, "percent_on_the_guest": 32}, "lowest_empty_orbital": {"eV": 4.79, "percent_on_the_guest": 2}}}}}, "structure": {"host": {"relaxed_in": "r²SCAN", "relaxed_by": "our DFT code", "cell": {"a": 5.734, "c": 14.243}, "sites": [["Pb", "3a", 0, 0, 0], ["Pb", "3a", 0, 0, 0.4975], ["Zr", "3a", 0, 0, 0.7297], ["Ti", "3a", 0, 0, 0.2297], ["O", "9b", 0.1667, 0.8333, 0.2936], ["O", "9b", 0.1768, 0.8232, 0.7988]], "starting_structure": "a calculated one from the Materials Project"}, "defect_in_r²SCAN": {"supercell_vectors_Å": [[5.734, -6.621, -4.748], [-2.867, 8.276, -4.748], [5.734, 6.621, 4.748]], "the_16_nearest_atoms_from_the_guest_by_charge_Å": {"+1": [["O", -0.01, 1.66, 1.03], ["O", 1.44, -0.83, 1.03], ["O", -1.45, -0.82, 1.03], ["O", -0.01, -1.57, -1.27], ["O", 1.38, 0.8, -1.27], ["O", -1.38, 0.81, -1.27], ["Pb", 0.01, 0.01, -3.27], ["Pb", -2.84, -1.64, -0.8], ["Pb", -0.01, 3.29, -0.8], ["Pb", 2.86, -1.63, -0.8], ["Pb", -2.76, 1.63, 1.55], ["Pb", 0.02, -3.21, 1.55], ["Pb", 2.81, 1.63, 1.57], ["Pb", 0.0, 0.01, 3.92], ["Ti", -2.88, 1.68, -2.25], ["Ti", 0.01, -3.33, -2.25]], "-1": [["O", -1.51, -0.99, 0.9], ["O", -0.42, 1.73, 1.12], ["O", 1.38, -1.22, 1.12], ["O", -1.64, 0.63, -1.47], ["O", -0.24, -1.78, -1.5], ["O", 1.31, 0.92, -1.82], ["Pb", -0.23, -0.02, -3.34], ["Pb", -2.77, -1.62, -1.03], ["Pb", -0.1, -3.19, 1.34], ["Pb", -2.84, 1.59, 1.35], ["Pb", -0.26, 3.38, -1.01], ["Pb", 2.92, -1.8, -0.97], ["Pb", 3.01, 1.65, 1.33], ["Pb", -0.04, -0.03, 3.75], ["Ti", -0.06, 3.24, 2.33], ["Ti", 2.78, -1.7, 2.34]]}}}, "notes": {"on all the methods": ["Charges from +1 to −1 were calculated, in a supercell of 60 atoms whose images lie 10.0 Å apart. There, at one mean-value k-point, away from Γ, VASP relaxed 23 defect structures with PBEsol, and then, with r²SCAN, the best at each charge that the defect held. A relaxation stops, often at its first step in the second functional, once it is predicted to gain under 4 meV more in the first or 8 meV in the second (16 after its first step), and that gain is counted. One that runs out of steps may have up to 50 meV left. The size correction (after Kumagai and Oba) uses a static permittivity of 30 to 177 by axis. Of the structures in PBEsol, 8 began from random distortions, at charges of +1 and −1. Where PBEsol left other forms near the best there, the lowest few were relaxed in r²SCAN too. Last, two in PBEsol began from the best structure of a nearby charge. That stage found no clearly lower state that is counted. Since the first supercell's size can decide between close structures, one more of them, at a charge of −1, was relaxed in r²SCAN in a larger one too. No clearly lower state came of that.", "Only the nearest neighbours are listed, so longer bonds may be left out.", "Every value leaves out spin–orbit coupling, which in r²SCAN narrows the host's gap by 0.03 eV (1%).", "The host was relaxed with its symmetry kept. On a coarser k-mesh that both codes took, VASP's gap with the supercell's PAW files differs from our DFT code's in HSE06 by −0.056 eV (−1.4%), and in DD-RSH-CAM by +0.013 eV (+0.3%). The conduction-band bottom is set by our DFT code's gap, so depths below it from VASP's cells would change by as much against VASP's own.", "DD-RSH-CAM's share of exact exchange comes from the electronic permittivity in r²SCAN, and wasn't made self-consistent. Fitted to the screening in the random-phase approximation on r²SCAN's bands, its inverse range is 1.40 Å⁻¹.", "The search can still miss a lower structure. In 91 settled defects of a random sample, twelve further random starting structures at each charge that they held lowered the least energy at some Fermi level by over 0.1 eV in 11, in r²SCAN's first supercell. The median of those falls was 0.4 eV (17% of the gap), and the largest 1.9 eV. Counting unstable charges too, 27 of 424 states fell by over 0.1 eV. This record's values include no such further random structures.", "To scale any error here, 0.1 eV is 2.6% of this crystal's gap in HSE06. The tests and other runs of ours that the methods' notes cite mostly used earlier builds of the programs."], "on r²SCAN": ["Aligned by the mean electrostatic potential, HSE06's valence-band top lies 0.43 eV below r²SCAN's, and its conduction-band bottom 0.46 eV above r²SCAN's, whose gap is 2.99 eV with the supercell's settings. Unless it is said below, a deep level stays put while those edges move, so its depth changes by that edge's shift.", "With r²SCAN, VASP also relaxed the states that are stable or nearly so in a larger supercell, of 130 atoms whose images lie 12.8 Å apart, and corrected them likewise. That changed their energies by +0.10 eV at +1, +0.01 eV at 0 and +0.09 eV at −1. The results include those changes, while the structures and the relaxation that follows a capture are the first cell's. Any other charge takes the change of the nearest one that was repeated. Counting from the valence-band top, the first cell alone gave (+1/−1) at 2.90 eV. A still larger cell might move the formation energy by up to as much again, either way.", "The level (+1/−1) takes more than one electron at once (negative U), and there the charge 0 lies 0.45 eV higher.", "At a charge of +1, it has 6 O at 1.95 to 2.04 Å, where Zr had 6 O at 2.01 to 2.21 Å. At a charge of −1, it has 6 O at 2.02 to 2.42 Å, where Zr had 6 O at 2.01 to 2.21 Å.", "These energies put the crystal 31 meV per atom above its competing phases of other formulas, so it is taken as level with them, which narrows the chemical potentials' range or fixes them.", "Of that relaxation, 0.28 eV is the correction for the cell's size, mostly for the ions' polarisation beyond it. The motion and its forces are only those within the cell. By the forces that set off that motion, the phonons' mean energy is 62 meV, and so the Huang–Rhys factor is 17. That makes the band 0.60 eV wide at half its height in the cold, and 0.65 eV at 300 K. The two states' parabolas cross 0.48 eV up, which is the classical barrier to capture without light. Any error in HSE06's gap passes into these energies. That isn't among the levels above, since the state at a charge of 0 misses being stable by 0.45 eV where it comes nearest. In that state, with one unpaired electron and 32% of the atoms' spin on one Sb and one Ti, it has 6 O at 2.02 to 2.16 Å, where Zr had 6 O at 2.01 to 2.21 Å. Stiff modes rule the phonons' mean energy, so the Huang–Rhys factor is a lower bound. In our tests of an earlier version of this method in GaN, emission peaks were 0.15 to 0.9 eV too low, or 4 to 26% of its gap.", "O₂ is taken as no richer than at 1000 K and 1 bar, and all else is at 0 K. With the Fermi level less than 1.90 eV above the valence-band top, or less than 0.01 eV below the conduction-band bottom, its energy is below zero, so it would form until it had pushed the Fermi level back.", "In such a compound of Pb and Ti, HSE06's gap may be too wide as well as too narrow, and the levels' depths err with it. The edges' error also passes into the formation energies of charged states, and of those with a shallow or localised carrier.", "The chemical potentials rest on energies at 0 K in r²SCAN, by our DFT code, of the elements, the host and any competing phases, each relaxed within its symmetry and searched for lower magnetic states in small cells. Those phases were picked from lists of known and predicted crystals by earlier calculations and learned potentials' estimates, so one may have been missed. Unmeasured cells that seem to be only the host with a little of the guest weren't counted.", "The potentials depend on a compound of which our lists have no measured structure. If it isn't really so stable, the defect would usually cost less."], "on HSE06": ["Our DFT code then relaxed the perfect cell and four of the defect's structures in HSE06, on the same lattice. The perfect cell's atoms moved by up to 0.04 Å, which gained 0.07 eV, and the defect's structures were given the same moves beforehand. The valence-band top and the gap of 3.92 eV are HSE06's by our DFT code for the crystal's own cell, whose atoms were relaxed likewise, but on a k-mesh and with its symmetry kept. That widened the gap by 0.04 eV.", "At each structure's end our DFT code searched for a lower electronic state, with the net spin free. The atoms were held in that search, so it can miss a state that is lower only once they have moved. For the states that count it found none more than 0.03 eV lower.", "With r²SCAN, VASP also relaxed the states that are stable or nearly so in a larger supercell, of 130 atoms whose images lie 12.8 Å apart, and corrected them likewise. That changed their energies by +0.10 eV at +1, +0.01 eV at 0 and +0.09 eV at −1. HSE06 wasn't run in that cell, and its energies at those charges are given the same changes. Any other charge takes the change of the nearest one that was repeated.", "As the Fermi level rises through the gap, the defect's charge goes from +1 to −1. (+1/−1) lies 2.77 eV above the valence-band top and 1.15 eV below the conduction-band bottom. It takes more than one electron at once (negative U), and there the charge 0 lies 0.39 eV higher.", "Counting from the valence-band top, the study from r²SCAN's energies, in HSE06's gap of 3.88 eV on r²SCAN's structure, has (+1/−1) at 2.89 eV.", "At a charge of +1, it has 6 O at 1.95 to 2.05 Å, where Zr had 6 O at 2.00 to 2.23 Å. At a charge of −1, it has 3 O at 2.00 Å, where Zr had 6 O at 2.00 to 2.23 Å (of which 3 O are now 2.56 to 2.59 Å away), and lies 0.3 Å off the site.", "The defect's own relaxation in HSE06 gained 0.02 eV at +1, 0.04 eV at 0 and 0.19 eV at −1.", "The following capture's numbers are only for information, and aren't settled, since one of its two states isn't counted as stable. At a charge of −1 the defect can capture a hole from the valence-band top, which frees 2.38 eV. The atoms then move, by 12.6 amu^½ Å in mass-weighted distance, and give 1.51 eV to phonons, so the emission peaks at 0.87 eV. Of that relaxation, 0.30 eV is the correction for the cell's size, mostly for the ions' polarisation beyond it. The motion and its forces are only those within the cell. By the forces that set off that motion, the phonons' mean energy is 54 meV, and so the Huang–Rhys factor is 28. That makes the band 0.67 eV wide at half its height in the cold, and 0.76 eV at 300 K. The two states' parabolas cross 0.13 eV up, which is the classical barrier to capture without light. Any error in HSE06's gap passes into these energies. This capture is at the level (0/−1), 2.38 eV above the valence-band top and 1.54 eV below the conduction-band bottom. That isn't among the levels above, since the state at a charge of 0 misses being stable by 0.39 eV where it comes nearest. In that state, with one unpaired electron and 83% of the atoms' spin on one Ti, it has 6 O at 1.94 to 2.07 Å, where Zr had 6 O at 2.00 to 2.23 Å.", "In such a compound of Pb and Ti, HSE06's gap may be too wide as well as too narrow, and the levels' depths err with it."], "on DD-RSH-CAM": ["Our DFT code then relaxed the perfect cell and four of the defect's structures in DD-RSH-CAM, on the same lattice. The perfect cell's atoms moved by up to 0.06 Å, which gained 0.17 eV, and the defect's structures were given the same moves beforehand. The valence-band top and the gap of 4.42 eV are DD-RSH-CAM's by our DFT code for the crystal's own cell, whose atoms were relaxed likewise, but on a k-mesh and with its symmetry kept. That widened the gap by 0.05 eV. DD-RSH-CAM's share of exact exchange falls from 100% at short range to 16% at long range, which is the inverse of the crystal's electronic permittivity, and is half way between at 0.3 Å. Where a band edge is made of d levels whose shell isn't full, DD-RSH-CAM's gap can be far too wide: by 1 to 3 eV in the monoxides from MnO to NiO (Liu et al., 2020, J. Phys.: Condens. Matter 32, 015502). In our tests it is 0.7 eV too wide in TiO₂, whose shell is empty, and in LiCoO₂, whose cobalt has no moment, it is 6.5 eV where HSE06 gives 4.2.", "At each structure's end our DFT code searched for a lower electronic state, with the net spin free. The atoms were held in that search, so it can miss a state that is lower only once they have moved. For the states that count it found none more than 0.03 eV lower.", "With r²SCAN, VASP also relaxed the states that are stable or nearly so in a larger supercell, of 130 atoms whose images lie 12.8 Å apart, and corrected them likewise. That changed their energies by +0.10 eV at +1, +0.01 eV at 0 and +0.09 eV at −1. DD-RSH-CAM wasn't run in that cell, and its energies at those charges are given the same changes. Any other charge takes the change of the nearest one that was repeated.", "As the Fermi level rises through the gap, the defect's charge goes from +1 to −1. (+1/−1) lies 3.00 eV above the valence-band top and 1.42 eV below the conduction-band bottom. It takes more than one electron at once (negative U), and there the charge 0 lies 0.17 eV higher.", "Counting from the valence-band top, the study from r²SCAN's energies, in HSE06's gap of 3.9 eV, has (+1/−1) at 2.89 eV. That puts (+1/−1) 0.99 eV below HSE06's conduction-band bottom.", "At a charge of +1, it has 6 O at 1.94 to 2.04 Å, where Zr had 6 O at 1.99 to 2.24 Å. At a charge of −1, it has 3 O at 1.98 Å, where Zr had 6 O at 1.99 to 2.24 Å (of which 3 O are now 2.61 to 2.65 Å away), and lies 0.3 Å off the site.", "The defect's own relaxation in DD-RSH-CAM gained 0.04 eV at +1, 0.10 eV at 0 and 0.34 eV at −1.", "The following capture's numbers are only for information, and aren't settled, since one of its two states isn't counted as stable. At a charge of −1 the defect can capture a hole from the valence-band top, which frees 2.83 eV. The atoms then move, by 13.3 amu^½ Å in mass-weighted distance, and give 1.81 eV to phonons, so the emission peaks at 1.02 eV. Of that relaxation, 0.31 eV is the correction for the cell's size, mostly for the ions' polarisation beyond it. The motion and its forces are only those within the cell. By the forces that set off that motion, the phonons' mean energy is 50 meV, and so the Huang–Rhys factor is 36. That makes the band 0.71 eV wide at half its height in the cold, and 0.82 eV at 300 K. The two states' parabolas cross 0.14 eV up, which is the classical barrier to capture without light. Any error in DD-RSH-CAM's gap passes into these energies. This capture is at the level (0/−1), 2.83 eV above the valence-band top and 1.58 eV below the conduction-band bottom. That isn't among the levels above, since the state at a charge of 0 misses being stable by 0.17 eV where it comes nearest. In that state, with one unpaired electron and 86% of the atoms' spin on one Ti, it has 6 O at 1.93 to 2.07 Å, where Zr had 6 O at 1.99 to 2.24 Å."]}, "run_times": ["HSE06 single point, with a search for lower states, in our DFT code, 2 runs (60 atoms): 232 to 331 s each on 8 vCPUs (AMD EPYC).", "HSE06 relaxation, with a search for lower states, in our DFT code, 7 runs (60 atoms): 218 to 2,167 s each on 8 vCPUs (AMD EPYC, Intel Xeon).", "HSE06 band edges of the host in our DFT code (10 atoms): 26 s on 16 vCPUs (AMD EPYC).", "HSE06 relaxation of the host's own cell in our DFT code (10 atoms): 149 s on 8 vCPUs (Intel Xeon).", "HSE06 band edges of the host in our DFT code (10 atoms): 80 s on 8 vCPUs (Intel Xeon).", "DD-RSH-CAM single point, with a search for lower states, in our DFT code, 2 runs (60 atoms): 371 to 562 s each on 8 vCPUs (AMD EPYC).", "DD-RSH-CAM relaxation, with a search for lower states, in our DFT code, 7 runs (60 atoms): 348 to 5,646 s each on 8 vCPUs (AMD EPYC, Intel Xeon).", "DD-RSH-CAM band edges of the host in our DFT code (10 atoms): 46 s on 16 vCPUs (AMD EPYC).", "DD-RSH-CAM relaxation of the host's own cell in our DFT code (10 atoms): 126 s on 8 vCPUs (AMD EPYC).", "DD-RSH-CAM band edges of the host in our DFT code (10 atoms): 94 s on 8 vCPUs (AMD EPYC).", "HSE06 single point of a reference in our DFT code, 2 runs (2 atoms): 36 to 41 s each on 8 vCPUs (AMD EPYC).", "r²SCAN single point, with a search for lower states, in our DFT code, 3 runs (60 atoms): 42 to 136 s each on 8 vCPUs (AMD EPYC, Intel Xeon).", "r²SCAN single point of a reference in our DFT code, 2 runs (2 atoms): 5 to 8 s each on 8 vCPUs (AMD EPYC)."]}